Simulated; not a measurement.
{"formula": "SrPd4Al6", "space_group": "P-6m2", "property": "orbital make-up of the electronic states", "method": {"name": "r²SCAN, with Löwdin's projections of the states", "program": "our DFT code", "known_error": "In our tests on 61 crystals, our DFT code and VASP agreed within 0.05 eV on a centre and 1 point on a share nine times in ten, but another choice of orbitals often changes a share by 10 to 60% of itself, and typically moves a centre by 0.1 eV, or by 0.3 for an early metal's d and 0.7 for a metal's p."}, "notes": ["Our DFT code projects the states on free atoms' orbitals, made orthogonal by Löwdin's method, and our own script averages over energy, so counts and shares are approximate.", "A shell's centre is the mean energy of the middle 80% of its filled states, over all its element's atoms, and its marks are the means around their 10% and 90% points. Its count includes its share of the bonds, so a formally empty shell has one too.", "Energies are from the Fermi level, and states are counted down to −12 eV, or −17 for Al 3p. A shell may have gaps between its marks, so its centre is a mean and needn't be a level. Weight in a distant band can pull a mark far out, and the centre too.", "Densities of states are of both spins, and are converged to about 5%, except beside narrow peaks and in dips. Those at the Fermi level are averaged over about 0.1 eV, so beside a steep edge they take in its tail.", "The rest of the states lies in shells that aren't named, such as most elements' outer s, or in no orbital, as between the atoms. Most metals' empty p shells aren't projected on, so their neighbours' counts and shares take in part of that weight.", "The empty d shell of Sr is projected on for the shares, and not for the counts.", "The d shell of Sr is wide enough to take in part of the neighbours' states, so its weight at the Fermi level can be too high."], "structure": {"cell": {"a": 7.282, "c": 4.115}, "sites": [["Sr", "1a", 0, 0, 0], ["Pd", "1c", "1/3", "2/3", 0], ["Pd", "3k", 0.7958, 0.2042, 0.5], ["Al", "3j", 0.5344, 0.4656, 0], ["Al", "3k", 0.2043, 0.7957, 0.5]], "relaxed_in": "r²SCAN", "starting_structure": "a calculated one from the Alexandria database"}, "values": {"filled_shells": {"Pd 4d": {"electrons_per_atom": 9.4, "centre_eV": -3.86, "lower_mark_eV": -5.5, "upper_mark_eV": -2.3}, "Al 3p": {"electrons_per_atom": 2.2, "centre_eV": -3.44, "lower_mark_eV": -7.3, "upper_mark_eV": -0.6}}, "states_at_the_fermi_level_per_eV_per_atom": 0.29, "mean_states_per_eV_per_atom_in_ranges_from_the_fermi_level": {"−1.5 to 0 eV": 0.39, "−0.3 to 0 eV": 0.31, "0 to 0.3 eV": 0.32, "0 to 1.5 eV": 0.28}, "shares_at_the_fermi_level_percent": {"Al 3p": 51, "Pd 4d": 19, "Sr 4d": 11, "the rest": 19}, "states_at_the_fermi_level_per_eV_per_atom_of_its_element": {"Sr 4d": 0.35, "Pd 4d": 0.15, "Al 3p": 0.28}}, "ground_state": {"method": "r²SCAN", "program": "our DFT code", "energy_above_hull_meV_per_atom": 34, "magnetic_order": "none"}, "notes_on_the_results": {"notes": ["Within 1.5 eV of the Fermi level the density of states, per eV and atom and averaged over about 0.1 eV, is highest (0.52) at −1.45 eV. Within 1.5 eV of the Fermi level it is lowest (0.19) at the upper end of that range."]}, "run_times": {"this_property": ["Our DFT code, r²SCAN single point with density of states, 2 runs (11 atoms, 324 k-points, 1,936-point k-mesh for the density of states): 19 to 24 s each on 16 vCPUs (AMD EPYC).", "Of these, the runs added for the analysis of the shells (methods run: r²SCAN) used 6.4 vCPU-minutes.", "Of these, the runs added for the analysis of the Fermi level (methods run: r²SCAN) used 5.1 vCPU-minutes.", "A calculation may also rest on runs that weren't added for it."]}}